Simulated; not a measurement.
{"formula": "ZrMo2O8", "space_group": "Pmn2_1", "property": "core-level binding energy in X-ray photoemission", "of": {"line": "Zr 3d5/2"}, "method": {"name": "HSE06 without the valence electrons' spin–orbit coupling, with a core electron taken out of one atom in a supercell of 44 atoms, and the valence electrons relaxed (ΔSCF)", "program": "dft", "known_error": "In our tests without moments, this calculation in HSE06 put 15 measured lines of elements past Ti too low by 0.4 to 2.8 eV, so only differences between one element's crystals should be set against measurements."}, "notes": ["The hole leaves the supercell charged. The DFT code adds 0.65 eV for its periodic images, with the electrons' permittivity of 3.3 to 3.6 that it gives in r²SCAN.", "Counted from the valence band's top, an energy tells as much of that top as of the atom's charge, and a spectrum that is counted from the Fermi level would lie higher.", "The energies are the calculation's own, with no measured line to set their scale. In the supercell, the DFT code's search for a lower state of the electrons was off. Satellites, vibrations and surfaces are left out.", "The remaining notes are on the crystal's structure and ground state.", "A real form can lie above another if it is made at high pressure or temperature. DFT can also misrank two forms, as r²SCAN puts rutile above anatase, and hcp Co above bcc.", "In a wide-gap oxide of Ti, V, Nb, Ta, Mo or W, the gap in r²SCAN is typically 0 to 15% below the measured edge of absorption, by our tests."], "caution": "The crystal's structure or ground state is in some doubt; see the notes after the results.", "structure": {"cell": {"a": 5.908, "b": 7.342, "c": 9.194}, "sites": [["Zr", "2a", 0, 0.2389, 0], ["Mo", "2a", 0, 0.078, 0.4012], ["Mo", "2a", 0, 0.5459, 0.676], ["O", "2a", 0, 0.1268, 0.2119], ["O", "2a", 0, 0.2756, 0.4991], ["O", "2a", 0, 0.3494, 0.7951], ["O", "2a", 0, 0.7238, 0.7929], ["O", "4b", 0.2433, 0.9453, 0.447], ["O", "4b", 0.2455, 0.4196, 0.0725]], "relaxed_in": "r²SCAN", "starting_structure": "a calculated one from the Materials Project"}, "values": {"binding_energy_from_the_valence_band_top_eV": 177.91, "counted_from": "the valence band's top"}, "ground_state": {"method": "r²SCAN", "program": "dft", "energy_above_hull_meV_per_atom": 8, "magnetic_order": "none"}, "notes_on_the_results": {"notes": ["The same calculation in plain r²SCAN gives 179.76 eV. Part of that difference is the core's own, and alike in all of the element's crystals.", "The remaining notes are on the crystal's structure and ground state.", "The crystal lies 8 meV per atom above another structure of this formula, a measured one (COD 1540280) in space group C2/c."]}, "run_times": {"this_property": ["HSE06 single point (22 atoms, 18 k-points): 28 s on 16 vCPUs (AMD EPYC).", "r²SCAN DFPT permittivity and Born charges with their ground state (22 atoms, 24 k-points, further k-points of its own for the field's response): 10 s on 16 vCPUs (AMD EPYC).", "pydefect, image-charge correction: 1 s on 4 vCPUs (AMD EPYC).", "HSE06 ΔSCF core-level binding energy from a ground state and a spin-polarised core-hole run (44 atoms, 9 k-points): 17 min on 16 vCPUs (Intel Xeon).", "r²SCAN single point (22 atoms, 18 k-points): 19 s on 4 vCPUs (Intel Xeon).", "r²SCAN ΔSCF core-level binding energy from a ground state and a spin-polarised core-hole run (44 atoms, 9 k-points): 42 s on 16 vCPUs (AMD EPYC).", "Together these used 4.9 vCPU-hours."]}}